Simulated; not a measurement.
{"formula": "Nb4InC2Bi", "space_group": "P-6m2", "property": "Bader charges", "method": {"name": "r²SCAN, with Bader's analysis of the density", "program": "our DFT code", "known_error": "In our tests on over 100 crystals, our DFT code's and VASP's mean charges of an element differed by 0.01 e in the median, and by about 0.3 e at most, in perchlorates, where our DFT code's match a calculation with all the electrons."}, "notes": ["A Bader charge is not an oxidation state: in a salt it's usually smaller, and in an alloy it also counts how the atoms share the space.", "Our own script averages the atoms' charges, and gives any maximum of the density on a bond between two like atoms of a non-metal or metalloid to those atoms.", "Electrons between the atoms, as in an electride, count as an atom's unless the density has a maximum there.", "The values leave out spin–orbit coupling."], "values": {"mean_charges_e": {"Nb": 1.26, "In": -0.58, "C": -1.9, "Bi": -0.68}, "mean_basin_volumes_Å3": {"Nb": 14.2, "In": 24.3, "C": 11.9, "Bi": 25.6}}, "structure": {"cell": {"a": 3.294, "c": 13.887}, "sites": [["Nb", "2g", 0, 0, 0.3321], ["Nb", "2h", "1/3", "2/3", 0.1701], ["In", "1a", 0, 0, 0], ["C", "2i", "2/3", "1/3", 0.2513], ["Bi", "1d", "1/3", "2/3", 0.5]], "relaxed_in": "r²SCAN", "starting_structure": "a calculated one from the Open Quantum Materials Database"}, "ground_state": {"method": "r²SCAN", "program": "our DFT code", "energy_above_hull_meV_per_atom": 102, "magnetic_order": "none"}, "run_times": {"this_property": ["Our DFT code, r²SCAN single point with Bader charges (8 atoms, 900 k-points): 19 s on 4 vCPUs (AMD EPYC)."]}}